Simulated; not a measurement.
{"property": "XPS core-level shifts at a defect", "host": "α-quartz SiO₂", "formula": "SiO2", "space_group": "P3_221", "defect": "Ge on a site of Si next to S on a site of O", "symbol": "Ge_Si–S_O(0)", "charge": 0, "series": ["Core-level shifts of Ge in α-quartz SiO₂", "Core-level shifts of S in α-quartz SiO₂", "Core-level shifts of the host's atoms around a guest on a site of Si next to S on a site of O in α-quartz SiO₂"], "method": "Every value is calculated by DFT, and not measured, in the plane-wave PAW program VASP 6.6.1. The cell has 144 sites, on a lattice from r²SCAN in our DFT code, with one mean-value k-point, a cutoff of 410 eV, a finer grid for the density than usual and the PAW files Ge_d_GW, O, S_GW and Si_GW. The start is the lowest state of this charge in an earlier search of many sites, shapes and spins, in r²SCAN and HSE06. Its relaxation is in the meta-GGA r²SCAN, as a closed shell. That state's bonds, charges and core levels are used to choose at most three atoms, within 5.5 Å of the defect. On that structure, r²SCAN, the screened hybrid HSE06 and the GGA PBEsol give each one's binding energy as the difference of two total energies (ΔSCF), without and with a whole core hole. Its electron leaves the cell, the valence electrons relax, and the atoms and the other core electrons are held. The hole has no spin, and there is no spin–orbit coupling. Such an energy holds a constant of the PAW file, so only its shift is given, from a reference in the same supercell. Our own code aligns each cell with the perfect one by its far atoms' core levels, and takes out the potential of a charged defect's images, as Kumagai and Oba's point charges (Phys. Rev. B 89, 195205) in the crystal's calculated static permittivity. Bader charges are from critic2, with the smooth valence density summed in the whole density's basins, so they can differ from all-electron ones. The warm-ups start from neutral atoms' density, which in a charged cell draws a harmless warning from VASP's mixer (BRMIX).", "definitions": "A positive shift is to a higher binding energy. It's that between two peaks of one sample, with one Fermi level, in the limit of few defects. A defect that moves the Fermi level also moves all the peaks together, which isn't counted. A charged defect's own potential is counted, with no screening by free carriers or by a nearby defect of the other sign. The initial-state part is from the Kohn–Sham core level in the ground state, and the screening part is the rest, which is negative where the electrons screen the hole better than at the reference. The final state is the one that an SCF with a closed shell reached, and there are no satellites, widths or intensities. Few atoms lie beside a dilute defect, so a shift doesn't show that its peak could be seen. A small v is a vacancy.", "lab_check": "This method missed its lab check, whose mark was a mean miss of 25%. On 36 shifts of a host's atom with one or two known bonds changed, r²SCAN's mean miss was 0.63 eV, or 56% of the measured shifts' mean size (59% in HSE06 and 52% in PBEsol). Of the 34 that were measured at 0.3 eV or more, it gave 33 the right sign and 1 almost no shift, but it gave the smaller shift of Si–H in silicon the wrong sign. All are lines of O, C, Si, Ge or As, so no metal's line was checked, and none was measured at a lone defect in a bulk crystal. They are of the same bond at a surface, at an interface or in a film, where its strain, screening and charge differ. Our shift was too large in 13 of the 14 where our defect was charged (mostly O–H), and too small in 15 of the 22 where it was neutral. On 6 shifts between two forms of a guest, mostly in heavily doped or implanted samples, r²SCAN's mean miss was 2.55 eV (89%), with every sign right. Most of that miss is from two shifts in SiO₂ between forms of opposite charge, which it made about 2.5 times too large.", "known_error": "In our tests in r²SCAN, a cell about twice as large moved 35 shifts at 16 charged defects by a mean 0.02 eV (1.5% of their mean size) and at most 0.08, and 12 shifts at 6 neutral ones by a mean 0.04 eV (6%) and at most 0.15, at a deep defect in silicon. A cutoff of 600 eV with harder PAW files for the light elements moved 20 shifts by a mean 0.01 eV (0.7%). Like atoms' core levels in the perfect cells differ by up to 0.04 eV, and mostly by under 0.01, so a shift of under 0.1 eV means little. Searching 61 defects again, with three times the random moves, found a lower state at 7 of their 183 stable charges (4%).", "notes": ["In our tests on a few gas molecules, the frozen core of this PAW file for S made S 2p shifts about 6% larger than all-electron ΔSCF's in PySCF."], "lines": [{"line": "Ge 2p", "atom": "Ge1", "which": "the defect's own Ge", "neighbours_in_r²SCAN": "3 O at 1.74 to 1.75 Å and 1 S at 2.14 Å", "Bader_charge_in_r²SCAN_e": 2.3, "against": "the line of Ge_Si(0) in the same crystal", "shift_eV": {"r²SCAN": -0.4, "HSE06": -0.41, "PBEsol": -0.4}, "agreement_between_methods": "The three methods agree on the sign. They span 0.01 eV, or 2% of their mean size.", "parts_in_r²SCAN_eV": {"initial_state": -0.03, "screening": -0.37}, "alignment_and_images_included_in_r²SCAN_eV": 0.08, "reference_sites_in_r²SCAN": [{"neighbours": "4 O at 1.73 to 1.74 Å", "Bader_charge_e": 2.58}]}, {"line": "S 2p", "atom": "S2", "which": "the defect's own S", "neighbours_in_r²SCAN": "1 Si at 2.08 Å and 1 Ge at 2.14 Å", "Bader_charge_in_r²SCAN_e": -1.07, "against": "the line of S_O(0) in the same crystal", "shift_eV": {"r²SCAN": 0.32, "HSE06": 0.34, "PBEsol": 0.32}, "agreement_between_methods": "The three methods agree on the sign. They span 0.02 eV, or 6% of their mean size.", "parts_in_r²SCAN_eV": {"initial_state": 0.5, "screening": -0.18}, "alignment_and_images_included_in_r²SCAN_eV": -0.01, "reference_sites_in_r²SCAN": [{"neighbours": "2 Si at 2.07 to 2.08 Å", "Bader_charge_e": -1.41}]}, {"line": "O 1s", "atom": "O3", "which": "the O whose bonds the defect changes most, or one of several such, which is on or near a site of its own, 1.7 Å from the nearest part of the defect", "neighbours_in_r²SCAN": "1 Si at 1.62 Å and 1 Ge at 1.74 Å", "Bader_charge_in_r²SCAN_e": -1.45, "against": "the line of O in the perfect crystal", "shift_eV": {"r²SCAN": -0.29, "HSE06": -0.26, "PBEsol": -0.27}, "agreement_between_methods": "The three methods agree on the sign. They span 0.03 eV, or 11% of their mean size.", "parts_in_r²SCAN_eV": {"initial_state": 0.23, "screening": -0.52}, "alignment_and_images_included_in_r²SCAN_eV": 0.06, "reference_sites_in_r²SCAN": [{"neighbours": "2 Si at 1.61 to 1.62 Å", "Bader_charge_e": -1.63}]}], "structure_in_r²SCAN": {"shape": "One Ge lies on a 4-fold site of Si, with 3 O at 1.74 to 1.75 Å and 1 S at 2.14 Å. One S lies 0.68 Å from a 2-fold site of O, with 1 Si at 2.08 Å and 1 Ge at 2.14 Å. Those two atoms are 2.14 Å apart.", "largest_force_eV_per_Å": 0.03, "triplet_above_the_closed_shell_at_this_structure_and_k_point_eV": 5.32, "nearest_and_most_shifted_atoms": {"columns": "atom, x, y and z (Å from the defect's middle), Bader charge (e), and initial-state shift (eV; Ge 2p, O 1s, S 2p and Si 2p) from its own site in the perfect crystal, or for one of the defect's own atoms from its reference", "rows": ["Ge1 0.513 0.605 -0.717 +2.30 -0.03", "S2 -0.513 -0.605 0.718 -1.07 +0.50", "O3 -0.183 2.126 -1.183 -1.45 +0.23", "O4 2.122 0.884 -0.094 -1.46 +0.10", "O5 0.610 -0.374 -2.167 -1.46 +0.02", "Si6 -2.310 0.317 1.223 +3.15 +0.11", "O7 -3.082 -0.955 1.821 -1.63 +0.04", "O8 -0.639 -3.554 0.066 -1.64 -0.03", "O9 0.551 -2.939 2.365 -1.63 +0.00", "O10 -2.120 1.453 2.342 -1.63 +0.14", "O11 2.352 -1.092 1.763 -1.63 +0.05", "Si12 -1.116 2.601 -2.423 +3.25 -0.02", "Si13 1.470 -1.682 -2.564 +3.25 -0.08", "O14 -3.106 0.904 -0.045 -1.63 +0.15", "Si15 2.953 0.286 1.167 +3.25 -0.03", "O16 0.512 -0.635 3.665 -1.63 -0.09", "O17 2.272 -2.275 -1.283 -1.63 +0.11", "O18 2.440 -2.315 4.096 -1.63 -0.09"]}, "references": {"Ge_Si(0)": "One Ge lies on a 4-fold site of Si, with 4 O at 1.73 to 1.74 Å.", "S_O(0)": "One S lies 0.62 Å from a 2-fold site of O, with 2 Si at 2.07 to 2.08 Å."}, "primitive_cell_Å": ["4.9192 0.0000 0.0000", "-2.4596 4.2602 0.0000", "0.0000 0.0000 5.4160"], "supercell_matrix": [[-2, 1, 0], [-2, -3, 0], [2, 1, 2]], "nearest_image_Å": 13}, "run_times": ["r²SCAN relaxation in VASP, with core levels and a triplet's single point, 3 runs (144 atoms): 1,306 to 1,510 s each on 16 vCPUs (AMD EPYC).", "r²SCAN relaxation of the perfect cell in VASP, with core levels (144 atoms): 308 s on 16 vCPUs (AMD EPYC).", "r²SCAN single point in VASP, and its Bader charges in critic2, 4 runs (144 atoms): 277 to 444 s each on 16 vCPUs (AMD EPYC).", "r²SCAN single points without a core hole and with each, in VASP, from a semilocal warm-up, 4 runs (144 atoms): 367 to 726 s each on 16 vCPUs (AMD EPYC).", "HSE06 single point without a core hole, in VASP, from a semilocal warm-up, 4 runs (144 atoms): 564 to 720 s each on 16 vCPUs (AMD EPYC, Intel Xeon).", "HSE06 single point with a core hole, in VASP, from a semilocal warm-up, 6 runs (144 atoms): 513 to 984 s each on 16 vCPUs (AMD EPYC, Intel Xeon).", "PBEsol single points without a core hole and with each, in VASP, from a semilocal warm-up, 4 runs (144 atoms): 124 to 410 s each on 16 vCPUs (AMD EPYC).", "PBEsol single point without a core hole, in VASP, from a semilocal warm-up (144 atoms): 79 s on 16 vCPUs (Intel Xeon)."]}